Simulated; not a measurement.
{"formula": "Sr2Rh2As2N", "space_group": "C2/m", "property": "plasma frequency and Fermi velocity", "method": {"name": "r²SCAN", "program": "The DFT code and BoltzTraP2 26.3.1", "known_error": "In our tests on 28 metals, its plasma frequencies missed the measured ones by 13% in the median and were mostly too high, most of all in the magnets Fe and FeSn, at 1.7 and 2.6 times the measured."}, "notes": ["BoltzTraP2 interpolated the bands from 1113 irreducible k-points. The sums over the Fermi surface are at 300 K, without spin–orbit coupling. The plasma frequency is Drude's, unscreened. All electrons are taken to have one mean free path λ, which isn't calculated. Correlations that make electrons heavier are left out."], "structure": {"cell": {"a": 11.742, "b": 3.982, "c": 7.182, "beta": 123.9}, "sites": [["Sr", "4i", 0.4436, 0, 0.7088], ["Rh", "4i", 0.1882, 0, 0.0707], ["As", "4i", 0.182, 0, 0.7232], ["N", "2a", 0, 0, 0]], "relaxed_in": "r²SCAN", "starting_structure": "a calculated one from the Alexandria database"}, "values": {"plasma_frequency_eV": 3.39, "rms_fermi_velocity_1e5_m_per_s": 3.54, "resistivity_times_mean_free_path_1e-16_ohm_m2": 16.6, "lowest_plasma_frequency_eV": 2.28, "highest_plasma_frequency_eV": 4.31, "resistivity_times_mean_free_path_along_best_axis_1e-16_ohm_m2": 10.8, "resistivity_times_mean_free_path_along_worst_axis_1e-16_ohm_m2": 33.3}, "ground_state": {"method": "r²SCAN", "program": "dft", "energy_above_hull_meV_per_atom": 81, "magnetic_order": "none"}, "notes_on_the_results": {"notes": ["The plasma frequency is 4.31 eV at 13° from a, 3.27 along b and 2.28 at 13° from the normal to the ab plane, with a root mean square of 3.39. On their own k-mesh, these sums have 0.70 states per eV and atom at the Fermi level.", "The resistivity times λ is 10.8 × 10⁻¹⁶ Ω m² at 9° from a, 17.3 along b and 33.3 at 9° from the normal to the ab plane, with a harmonic mean of 16.6."]}, "run_times": {"this_property": ["r²SCAN single point with band energies, 5 runs (7 atoms, 320 k-points): from 8 s (bands at 164 k-points) to 16 s (bands at 1,113 k-points) on 16 vCPUs (AMD EPYC), summing to 62 s.", "BoltzTraP2, band interpolation and Boltzmann transport, 3 runs (7 atoms, 5 bands): from 3 s (164 irreducible k-points) to 6 s (1,113 irreducible k-points) on 4 vCPUs (AMD EPYC), summing to 12 s.", "Together these used 17 vCPU-minutes."]}}